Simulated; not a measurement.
{"film": "hydrogenated amorphous carbon (a-C:H) with 36% H", "guest": "Zr", "charge": "0", "method": "Plane-wave PAW DFT in our DFT code, at Γ, in fixed periodic cells with one added atom of the guest. Many starts were proposed by a learned potential, and r²SCAN found every structure here, with a cutoff of 330 eV, coarse grids and a held total spin. Energies are single points at those structures, with a free spin and the program's search for lower electronic states, in r²SCAN, r²SCAN+rVV10 and PBEsol at 570 eV, and in HSE06 and DD-PBE0 at 510 eV. (The cutoffs are smooth, and the program's warnings quote their upper ends, 10% higher.) Another method may prefer another site, spin or path than r²SCAN's. DD-PBE0 is PBE0 with 1/ε∞ of exact exchange, here 0.27. A full shell with a wide gap was tested for a magnetic state only in r²SCAN. There is no spin–orbit coupling, and no thermal or zero-point term. A cell's highest filled and lowest empty Kohn–Sham levels are given where they lie at the guest, shifted for its images, which can put them outside the gap.", "cells": "The film is modelled by 5 periodic cells, with no surface, which were chosen from 12 for a low energy and a wide gap. Each was built from chosen groups, with no dangling bond, by Wooten, Winer and Weaire's bond switching on our own rough springs, at a chosen 1.75 g/cm³, so its chemistry is assumed, and a deposited film has more defects. The learned potential PET-MAD-S 1.6 then relaxed each, with or without a brief anneal, and kept whichever of 20 or more local disturbances lowered it, and r²SCAN+rVV10 relaxed it to zero stress. This record uses 2 of them.", "check_against_measurements": "This film and charge haven't been checked. In the method's main check, which it missed, singly charged ions' barriers in SiO₂ and As₂Se₃ were about a quarter too low. Six looser comparisons were from 56% too low to 31% too high, and four disputed or doubtful measurements were missed by factors of 2 to 9.", "known_errors": "Cells' barriers scatter by a median 21% of their mean. A missed chain leaves a barrier too high, and a missed site too low. Searched twice as hard from another seed, 11 barriers under 2.8 eV moved by a mean of 7% (37% at worst). Higher ones are usually too high: 11 moved by a mean of 12% (39% at worst), mostly downwards. The RPA, at r²SCAN's structures, differed from 113 full shells' barriers by a mean of 4%, and VASP's r²SCAN from 14 barriers by 1%. In cells four times as large, 9 barriers at charge +1 moved by a mean of 1.4%, and 3 other saddles weren't found again. Real films have rarer and deeper traps, and other defects, than a few small cells do.", "film_alone": {"atoms_in_a_cell": {"C": 96, "H": 54}, "density_g_per_cm3": 1.75, "r²SCAN_permittivity_at_Γ_as_a_median_of_three_cells": {"static": 3.82, "optical": 3.73}, "gap_at_Γ_eV": {"r²SCAN": 2.42, "r²SCAN+rVV10": 2.41, "PBEsol": 2.22, "HSE06": 3.15, "DD-PBE0": 4.03}}, "definitions": "A cell's barrier is the highest top on the lowest chain of hops found that takes the guest from its lowest site to a site at least 10 Å away, and counts from the lowest site. The search, in r²SCAN, pulled the guest from the low sites in many directions, ran elastic bands between some of them, converged the saddles that mattered, and relaxed to both sides of each. The other methods were run only at the first site and r²SCAN's one or two highest tops, so they can miss their own highest. It's that atom's own barrier, with no field and no other defect. The charge is the whole cell's, and the barrier has no correction for its images. The film's strain energy is that of its atoms as they stand, with the guest taken away, over the untouched film. Its lasting change compares the last site with the first, each emptied and relaxed. Two of the film's atoms count as bonded up to 0.33 Å over their covalent radii's sum, unless both are Si, Ge, B or P and they share two or more N, O or C neighbours. A bond is listed as broken or made only if their distance also changes by over 0.5 Å, and a metal's contacts with metals, Si or Ge aren't listed.", "this_charge's_mean_energy_over_the_stablest_at_mid-gap_eV": {"r²SCAN": 0.0, "HSE06": 0.0}, "methods_spread_percent_of_r²SCAN's": 12, "methods_agree_on_the_cells'_order": true, "by_cell": {"cell 1": {"search": "9 paths that a learned potential proposed, 512 pulls (114 of them drawing together atoms of the film that had lost a bond) and 16 bands met 252 sites and 70 converged saddles, in 25,542 force calls, of which the last 7,619 gained little or nothing.", "r²SCAN": {"lowest_site": {"film's_bonds_changed": {"broken": {"C–H": 1}}, "neighbours_Å": "H 1.91, H 2.16, C 2.20, C 2.23, C 2.33, C 2.39, C 2.40, C 2.61, H 2.64", "guest's_Bader_charge_e": 1.89, "cell's_moment_μB": 0, "highest_filled_level": {"over_the_film's_valence_edge_eV": 0.4, "share_on_the_guest": 0.26}, "lowest_empty_level": {"over_the_film's_valence_edge_eV": 2.06, "share_on_the_guest": 0.38}, "film's_strain_energy_eV": 3.98, "atoms_within_3.6_Å_of_the_guest_xyz": "H 1.84 -0.36 -0.35; H -1.79 -0.65 -1.02; C -1.41 0.16 -1.68; C -1.61 0.52 1.46; C -1.64 -0.93 1.36; C -1.82 1.50 0.44; C -1.68 1.40 -0.98; C 0.96 0.82 2.29; H 1.33 1.61 1.62; H -0.67 -1.99 -1.86; H 0.48 -2.23 1.94; C 1.68 -0.28 2.61; H -1.65 2.34 -1.52; H 1.07 0.68 -2.99; H 1.09 -3.23 0.30; C -1.59 1.11 2.83; H -3.17 -1.34 -0.20; C -3.03 -1.42 0.88; H 1.77 -0.97 -2.82; C -1.40 -1.68 2.72; C -0.78 -1.79 -2.92; C -0.10 1.09 3.36; C -1.68 -0.50 -3.07; H 0.23 -1.54 -3.24"}, "highest_top": {"distance_from_the_lowest_site_Å": 3.6, "film's_bonds_changed_since_then": {"broken": {"C–H": 1}, "made": {"C–H": 1}}, "neighbours_Å": "C 2.15, C 2.25, C 2.27, H 2.29, H 2.29, C 2.44, H 2.45", "guest's_Bader_charge_e": 1.67, "cell's_moment_μB": 0.0, "guest's_Hirshfeld_moment_μB": 0.23, "lowest_empty_level": {"over_the_film's_valence_edge_eV": 1.3, "share_on_the_guest": 0.22}, "film's_strain_energy_eV": 3.97, "atoms_within_3.6_Å_of_the_guest_xyz": "C -0.12 -1.11 -1.84; C -0.82 0.12 -2.09; C -0.87 -2.03 0.56; H 1.67 -1.42 -0.65; H -0.39 2.25 0.18; C -1.61 -1.15 1.43; H 1.56 1.67 -0.90; C 1.35 -1.18 -1.72; H -0.20 0.96 -2.42; H 0.06 -2.41 1.01; H 1.80 -0.19 -1.90; H -0.16 -0.79 2.93; H -2.66 -1.05 1.16; C -0.55 2.95 1.03; H -0.91 2.40 1.91; C -1.02 -2.32 -2.01; H 3.05 1.17 -0.08; C -1.26 -1.00 2.90; C -1.38 -2.96 -0.57"}, "hops": [{"top_eV": 2.25, "neighbours_at_the_top_Å": "H 1.86, C 2.20, C 2.23, C 2.30", "next_site_eV": 1.3, "neighbours_there_Å": "H 1.89, C 2.12, C 2.25, C 2.30, H 2.37, C 2.40, H 2.41, H 2.49", "guest_moves_Å": 3.3, "film's_largest_move_Å": 3.6, "lesser_sites_passed": 1}, {"top_eV": 3.41, "neighbours_at_the_top_Å": "C 2.15, C 2.25, C 2.27, H 2.29, H 2.29, C 2.44, H 2.45", "next_site_eV": 0.87, "neighbours_there_Å": "H 1.85, C 2.29, C 2.30, C 2.30, H 2.36, C 2.63", "guest_moves_Å": 1.8, "film's_largest_move_Å": 3.5, "lesser_sites_passed": 1}, {"top_eV": 3.19, "neighbours_at_the_top_Å": "H 1.79, C 2.10, H 2.18, C 2.24, C 2.94", "next_site_eV": 0.55, "neighbours_there_Å": "H 1.89, C 2.22, H 2.23, C 2.29, C 2.29, H 2.37, C 2.47", "guest_moves_Å": 6.7, "film's_largest_move_Å": 5.0, "lesser_sites_passed": 8}, {"top_eV": 2.68, "neighbours_at_the_top_Å": "C 2.19, C 2.24, C 2.25, C 2.29, C 2.35, C 2.38, C 2.48, C 2.91", "next_site_eV": 1.16, "neighbours_there_Å": "C 2.17, C 2.23, C 2.25, C 2.30, C 2.33, C 2.36, C 2.38, C 2.85", "guest_moves_Å": 1.0, "film's_largest_move_Å": 2.8, "lesser_sites_passed": 1}, {"top_eV": 3.37, "neighbours_at_the_top_Å": "H 1.83, H 1.95, C 2.11, H 2.15, C 2.25, C 2.31", "next_site_eV": 0.43, "neighbours_there_Å": "H 1.87, C 2.16, C 2.25, C 2.29, H 2.32, H 2.63, C 2.64, C 3.00", "guest_moves_Å": 3.5, "film's_largest_move_Å": 2.7, "lesser_sites_passed": 5}, {"top_eV": 1.4, "neighbours_at_the_top_Å": "H 1.84, C 2.13, C 2.26, C 2.31, H 2.34, H 2.41, C 2.45, C 2.45", "next_site_eV": 0.87, "neighbours_there_Å": "C 2.20, H 2.21, C 2.22, H 2.23, C 2.26, C 2.41, C 2.41, C 2.85", "guest_moves_Å": 0.4, "film's_largest_move_Å": 2.6}], "film's_bonds_changed_at_the_end": {"broken": {"C–C": 1}, "made": {"C–H": 1}}, "lasting_change_in_the_film_eV": 1.11}}, "cell 2": {"search": "8 paths that a learned potential proposed, 434 pulls (109 of them drawing together atoms of the film that had lost a bond) and 15 bands met 196 sites and 49 converged saddles, in 20,708 force calls, of which the last 7,211 gained little or nothing.", "r²SCAN": {"lowest_site": {"film's_bonds_changed": {"broken": {"C–C": 2, "C–H": 1}, "made": {"C–H": 1}}, "neighbours_Å": "C 2.24, H 2.27, C 2.31, C 2.31, C 2.32, C 2.40, C 2.40, C 2.43, C 2.45", "guest's_Bader_charge_e": 1.84, "cell's_moment_μB": 0.0, "guest's_Hirshfeld_moment_μB": 0.08, "highest_filled_level": {"over_the_film's_valence_edge_eV": 0.52, "share_on_the_guest": 0.09}, "lowest_empty_level": {"over_the_film's_valence_edge_eV": 1.13, "share_on_the_guest": 0.11}, "film's_strain_energy_eV": 3.11, "atoms_within_3.6_Å_of_the_guest_xyz": "C -0.37 2.19 -0.25; H 1.11 -1.84 0.75; C 0.27 -0.52 2.24; C 0.04 1.73 -1.54; C -2.16 -0.48 -0.69; C -1.38 -0.94 -1.72; C -0.36 -1.90 -1.42; C 0.84 2.22 0.55; C 1.22 0.51 2.06; H -2.21 -1.16 0.15; C -1.56 1.91 0.47; C 1.44 1.45 -1.48; C 0.50 -1.95 1.69; C -1.04 -0.12 2.52; H -0.60 1.63 -2.40; H 2.90 -0.45 -0.76; C -0.85 -2.67 1.23; C 0.96 2.05 2.07; H -1.40 -0.50 -2.71; H 1.07 -0.40 -2.91; C 2.00 2.37 -0.41; C -0.80 -3.03 -0.36; H -1.10 0.85 2.95; H 1.98 1.21 -2.38; C -2.22 -0.87 2.41; C 2.69 0.29 2.11; C -3.34 0.42 -0.73; C -2.13 -2.09 1.80; C -3.01 1.81 -0.04; C -1.53 2.71 1.75; C 0.28 -2.33 -2.71"}, "highest_top": {"distance_from_the_lowest_site_Å": 6.9, "film's_bonds_changed_since_then": {"broken": {"C–H": 2}, "made": {"C–C": 2, "C–H": 1}}, "neighbours_Å": "H 2.00, H 2.00, C 2.22, C 2.27, C 2.42, C 2.57", "guest's_Bader_charge_e": 1.37, "cell's_moment_μB": 2.0, "guest's_Hirshfeld_moment_μB": 1.06, "highest_filled_level": {"over_the_film's_valence_edge_eV": 1.06, "share_on_the_guest": 0.53}, "film's_strain_energy_eV": 2.69, "atoms_within_3.6_Å_of_the_guest_xyz": "H 1.86 -0.39 -0.63; H 0.75 -1.66 -0.84; C 1.17 -0.74 1.73; C -0.08 -1.39 1.79; C -2.14 -1.11 0.06; C -2.35 -0.14 1.04; C 2.21 -1.05 0.84; C 0.40 -2.64 -0.43; C -0.44 -2.60 0.96; H -0.43 1.30 2.65; C -2.70 -0.71 -1.16; H -0.81 -2.18 -2.12; C -1.87 -2.51 0.42; C -0.88 -0.78 2.93; C -2.95 1.03 0.48; C 1.32 0.12 2.93; H 3.08 -0.42 0.94; C -0.11 0.47 3.29; H -2.57 1.43 -1.63; C -3.18 0.72 -1.03; C -2.32 -0.52 2.48; H 2.65 1.35 1.79; C -0.58 -3.09 -1.56"}, "hops": [{"top_eV": 1.76, "neighbours_at_the_top_Å": "H 2.12, C 2.22, H 2.25, C 2.26, C 2.28, C 2.29, C 2.33, H 2.40, C 2.40, C 2.46", "next_site_eV": 0.8, "neighbours_there_Å": "H 2.09, H 2.14, C 2.25, C 2.26, C 2.29, C 2.32, H 2.35, C 2.35, C 2.53", "guest_moves_Å": 1.2, "film's_largest_move_Å": 1.5, "lesser_sites_passed": 2}, {"top_eV": 2.93, "neighbours_at_the_top_Å": "H 1.92, H 1.94, C 2.22, H 2.29, C 2.29, C 2.37", "next_site_eV": 2.08, "neighbours_there_Å": "H 1.93, C 2.25, C 2.27, H 2.65", "guest_moves_Å": 4.6, "film's_largest_move_Å": 3.5, "lesser_sites_passed": 11}, {"top_eV": 3.12, "top_is": "the highest point of a pull or a band, as no saddle converged", "neighbours_at_the_top_Å": "H 1.89, H 2.06, C 2.37, C 2.65, C 2.69", "next_site_eV": 2.21, "neighbours_there_Å": "H 1.90, C 2.22, C 2.31, C 2.50, H 2.54, C 2.56", "guest_moves_Å": 0.9, "film's_largest_move_Å": 2.6, "lesser_sites_passed": 1}, {"top_eV": 4.05, "neighbours_at_the_top_Å": "H 2.00, H 2.00, C 2.22, C 2.27, C 2.42, C 2.57", "next_site_eV": 2.89, "neighbours_there_Å": "H 1.92, H 2.04, C 2.37, C 2.41, C 2.46, C 2.53", "guest_moves_Å": 0.9, "film's_largest_move_Å": 3.1, "lesser_sites_passed": 1}, {"top_eV": 3.86, "neighbours_at_the_top_Å": "H 1.91, H 2.04, C 2.27, C 2.43", "next_site_eV": 2.93, "neighbours_there_Å": "H 1.88, H 2.31, C 2.34, C 2.40, C 2.49, H 2.51", "guest_moves_Å": 2.8, "film's_largest_move_Å": 2.0}, {"top_eV": 4.01, "neighbours_at_the_top_Å": "H 1.88, H 2.07, H 2.08, C 2.40, C 2.42, C 2.51", "next_site_eV": 2.64, "neighbours_there_Å": "H 1.89, H 2.07, C 2.17, C 2.28, C 2.32, C 2.36, C 2.54, H 2.61", "guest_moves_Å": 3.1, "film's_largest_move_Å": 4.5, "lesser_sites_passed": 1}], "film's_bonds_changed_at_the_end": {"broken": {"C–H": 2}, "made": {"C–C": 2, "C–H": 1}}, "lasting_change_in_the_film_eV": -1.09}}}, "doubts": ["Some of these results are doubtful; see the notes after them."], "notes_on_the_results": {"doubts": ["At the highest top in cell 1, in PBEsol, a hole lies in the film, or in a new bond between its anions.", "At the highest top in cell 1, the state in r²SCAN, r²SCAN+rVV10, HSE06 and DD-PBE0 has opposite spins on different atoms, but the structure was found without spin.", "In cell 1 the guest leaves the film damaged, so a lower way probably exists, which may be a collective one.", "At the lowest site in cell 2, the state in r²SCAN, r²SCAN+rVV10, PBEsol, HSE06 and DD-PBE0 has a moment of about 0 μB, but the structure was found with 2."]}, "run_times": ["further relaxations at one charge, in r²SCAN at the searches' cutoff, in our DFT code, 2 runs (151 atoms): 80 to 110 s each on one H100.", "a stretch of the search for hops, in r²SCAN at the searches' cutoff, in our DFT code, 6 runs (151 atoms): 319 to 1,345 s each on one H100.", "searches for saddles and their ends with a learned potential, and not DFT, 4 runs (151 atoms): 647 to 752 s each on one shared H100.", "saddles from proposed paths, in r²SCAN at the searches' cutoff, in our DFT code, 2 runs (151 atoms): 195 to 426 s each on one H100.", "bands that could complete a lower chain, in r²SCAN at the searches' cutoff, in our DFT code, 3 runs (151 atoms): 78 to 92 s each on one H100.", "single points in r²SCAN, with the search for lower states, in our DFT code, 8 runs (150 to 151 atoms): 125 to 820 s each on 8 vCPUs (AMD EPYC 9755).", "single points in r²SCAN, then r²SCAN+rVV10, then PBEsol, with the search for lower states, in our DFT code, 6 runs (151 atoms): 184 to 406 s each on 8 vCPUs (AMD EPYC 9755).", "single points in HSE06, then DD-PBE0, with the search for lower states, in our DFT code, 6 runs (151 atoms): 24 to 54 s each on one H100.", "relaxations of the film with the guest taken out, in r²SCAN at the searches' cutoff, in our DFT code, 2 runs (150 atoms): 299 to 437 s each on 4 vCPUs (AMD EPYC 9755)."]}